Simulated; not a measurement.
{"formula": "Ag7TaS6", "space_group": "Pc", "property": "point defect", "of": {"defect": "Ti on Ta's site"}, "method": {"name": "r²SCAN supercell at one k-point, searched from several starting structures in PBEsol, corrected for its size, and set against HSE06's band edges", "program": "VASP 6.6.1, with our DFT code for the band edges and the permittivity, and pydefect 0.10.1 for the correction", "known_error": "Twenty-four acceptors' levels were 0.26 eV from measured ones on average, and mostly too deep; formation energies were 0.5 eV off for Schottky and Frenkel pairs, nearly all in halides, and a like calculation of neutral oxygen vacancies was 0.8 eV off."}, "notes": ["Where Ti has a partly filled d or f shell, its levels are less sure, since r²SCAN misplaces such a shell.", "The remaining notes are on the crystal's structure and ground state.", "r²SCAN puts Cu's and Ag's filled d levels too high, so such a compound's gap is typically 0.6 to 1.1 eV too narrow, and can close."], "caution": "Some of these results are doubtful; see the notes after them.", "structure": {"cell": {"a": 7.75, "b": 7.264, "c": 13.249, "beta": 126.58}, "sites": [["Ag", "2a", 0, 0.0147, 0], ["Ag", "2a", 0.0302, 0.4277, 0.9606], ["Ag", "2a", 0.2802, 0.4695, 0.7588], ["Ag", "2a", 0.4436, 0.1406, 0.9361], ["Ag", "2a", 0.6183, 0.2134, 0.7972], ["Ag", "2a", 0.8293, 0.344, 0.5662], ["Ag", "2a", 0.9599, 0.0347, 0.1987], ["Ta", "2a", 0.5727, 0.2479, 0.2615], ["S", "2a", 0.4624, 0.2341, 0.3892], ["S", "2a", 0.4212, 0.0115, 0.1198], ["S", "2a", 0.443, 0.4931, 0.6381], ["S", "2a", 0.8188, 0.273, 0.0325], ["S", "2a", 0.9391, 0.2471, 0.3629], ["S", "2a", 1.0669, 0.2691, 0.7964]], "relaxed_in": "r²SCAN", "starting_structure": "a measured one from the Crystallography Open Database"}, "values": {"host_band_gap_eV": 1.69, "stable_charges": [0, -1], "transition_levels": [{"charges": "0/-1", "above_valence_band_eV": 0.09, "below_conduction_band_eV": 1.6, "kind": "probably a shallow acceptor"}], "formation_energy_with_fermi_level_at_valence_band_top_eV": {"+1": 1.23, "0": 0.78, "-1": 0.87}, "formation_energy_with_fermi_level_in_mid_gap_eV": 0.02, "growth_for_these_energies": {"favours_the_defect": "most", "chemical_potentials_from_elements_at_0_K_eV": {"Ti": -4.42, "Ta": -3.95}, "in_equilibrium_with": ["the phases into which the crystal would decompose, in its place", "solid Ag₂S from the Materials Project", "solid Ag₃TaS₄ (structure by analogy)", "solid AgS₂ (structure by analogy)", "solid TiS₂ from the Materials Project"]}, "unpaired_electrons": {"0": 1, "-1": 0}}, "ground_state": {"method": "r²SCAN", "program": "our DFT code", "energy_above_hull_meV_per_atom": 8, "magnetic_order": "none"}, "notes_on_the_results": {"notes": ["Charges from +3 to −1 were calculated, in a supercell of 56 atoms whose images lie 10.6 Å apart. There, at one mean-value k-point, away from Γ, VASP relaxed 15 defect structures with PBEsol, and then, with r²SCAN, the best at each charge that the defect held. A relaxation stops, often at its first step in the second functional, once it is predicted to gain under 4 meV more in the first or 8 meV in the second, and that gain is counted. One that runs out of steps may have up to 50 meV left. The size correction (after Kumagai and Oba) uses a static permittivity taken as 12.2 to 17.5 by axis. In our DFT code's perturbation theory with r²SCAN a polar vibration is too near zero in frequency to fix the permittivity, and that vibration is taken as real and very soft.", "Aligned by the mean electrostatic potential, HSE06's valence-band top lies 0.45 eV below r²SCAN's, and its conduction-band bottom 0.15 eV above r²SCAN's, whose gap is 1.09 eV with the supercell's settings. These values leave out spin–orbit coupling, which hardly changes the ground state's gap. Unless it is said below, a deep level stays put while those edges move, so its depth changes by that edge's shift.", "No positive state was found to be stable in the gap (though the crossing (+1/0) lies only 0.45 eV inside the valence band). At a charge of 0 the hole has a wide orbital made of the band's own states, so that hole's energy is counted from the valence-band top, and moves with it from r²SCAN to HSE06.", "At a charge of −1, it has 4 S at 2.29 Å, where Ta had 4 S at 2.30 Å. At a charge of 0, with one unpaired electron, it has 4 S at 2.29 Å, where Ta had 4 S at 2.30 Å.", "At a charge of +1 it or the atoms near it can rearrange, but the best such structure that was found misses being stable by 0.45 eV where it comes nearest: it has 4 S at 2.23 to 2.36 Å, where Ta had 4 S at 2.30 Å, and lies 0.6 Å off the site, and one S atom has moved 1.1 Å off its site, and two S have formed a bond of 2.16 Å.", "These energies put the crystal 8 meV per atom above its competing phases of other formulas, which is within the functional's error, so it is taken as level with them, which narrows the chemical potentials' range or fixes them.", "With the Fermi level at the valence-band top, the formation energy is 1.54 eV at a charge of +2. By these runs that charge is never stable, and in a larger cell the defect may not keep it.", "With the Fermi level less than 0.82 eV below the conduction-band bottom its energy is below zero, so it would form until it had pushed the Fermi level back.", "The level (0/−1) is probably shallow, since nearly all of its depth is the correction for the cell's size. Only the nearest neighbours are listed, so longer bonds may be left out.", "The remaining notes are on the crystal's structure and ground state.", "The crystal's relaxation moved far from the starting structure.", "Learned potentials relaxed some other structures of this formula and put them higher, and DFT didn't calculate them, so one may still be lower."]}, "run_times": {"this_property": ["Our DFT code, r²SCAN single point (28 atoms, 18 k-points): 32 s on 4 vCPUs (AMD EPYC).", "Our DFT code, HSE06 single point with band energies (28 atoms, 24 k-points, bands at 3 k-points): 7.0 min on 32 vCPUs (AMD EPYC).", "Our DFT code, r²SCAN single point with band energies (28 atoms, 32 k-points, bands at 4 k-points): 16 s on 16 vCPUs (AMD EPYC).", "Our DFT code, r²SCAN DFPT Γ-point phonons, permittivity and Born charges with their ground state (28 atoms, 36 k-points, further k-points of its own for the field's response): 8.7 min on 16 vCPUs (AMD EPYC).", "Our DFT code, r²SCAN DFPT Γ-point phonons with their ground state (28 atoms, 150 k-points): 22 min on 16 vCPUs (AMD EPYC).", "pydefect, finite-size charge corrections, 16 runs: 2 to 4 s each on 4 vCPUs (AMD EPYC), summing to 44 s.", "Its runs, timed or not, include those on the perfect crystal, and any on an element, but not those behind its hull of competing phases."]}}